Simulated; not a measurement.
{"series": "β-Hydride elimination from NEt2 in Ge(NEt2)Z3, in the gas", "what_changes": "the ligand Z, which stays", "about": "These values are gathered from the members' own records, and the series may have further members that aren't given here. A pair of members is compared in the methods that have both. The methods disagree on it if two put it in opposite orders, each by more than any stated margin, and it's otherwise too close to tell if one is within that margin. Signs are counted likewise. A percentage is null where the mean size is within the margin. Agreement between methods doesn't show that they're right.", "quantities": [{"quantity": "the reaction's enthalpy at 298 K, in kJ/mol", "methods_and_checks": ["Single points, in Gaussian bases, on PBE0-D3(BJ) structures, with shared vibrational and spin–orbit terms. CCSD(T) is in a triple-zeta basis, with MP2's correction to quadruple zeta. A member may never have been made. The check that follows covers only the members that are marked as within it. On 16 measured enthalpies of reductive elimination (of H2, CH4, SiH4 or a halogen, mostly from groups 13 and 14), ωB97M-V is off by a mean of 11 kJ/mol (3.7%), and passes the marks that were set beforehand."], "members": [{"member": "GeH3(NEt2) (Z = H)", "ωB97M-V": 63.8, "PBE0-D3(BJ)": 70.0, "r²SCAN-D4": 60.6, "ωB97M(2)": 65.1, "CCSD(T)": 64.3}, {"member": "GeMe3(NEt2) (Z = Me)", "ωB97M-V": 81.4, "PBE0-D3(BJ)": 85.8, "r²SCAN-D4": 76.7, "ωB97M(2)": 82.0, "CCSD(T)": 81.8}, {"member": "GeCl3(NEt2) (Z = Cl)", "ωB97M-V": 96.5, "PBE0-D3(BJ)": 103.1, "r²SCAN-D4": 94.8, "ωB97M(2)": 100.2, "CCSD(T)": 99.4}, {"member": "Ge(NEt2)4 (Z = NEt2, diethylamido)", "ωB97M-V": 97.4, "PBE0-D3(BJ)": 96.9, "r²SCAN-D4": 88.2, "ωB97M(2)": 94.7}], "agreement": {"margin": 4.0, "all methods": {"on_each_member's_sign": {"agree": 4, "disagree": 0}, "on_each_pair's_order": {"agree": 5, "disagree": 0, "too_close_to_tell": 1}}, "PBE0-D3(BJ) against ωB97M-V": {"on_each_member's_sign": {"agree": 4, "disagree": 0}, "on_each_pair's_order": {"agree": 5, "disagree": 0, "too_close_to_tell": 1}, "mean_difference": 4.17, "mean_absolute_difference_as_percent_of_the_mean_size": 5.2, "mean_absolute_difference_in_changes_between_members_as_percent_of_their_mean_size": 19.9}, "r²SCAN-D4 against ωB97M-V": {"on_each_member's_sign": {"agree": 4, "disagree": 0}, "on_each_pair's_order": {"agree": 5, "disagree": 0, "too_close_to_tell": 1}, "mean_difference": -4.7, "mean_absolute_difference_as_percent_of_the_mean_size": 5.5, "mean_absolute_difference_in_changes_between_members_as_percent_of_their_mean_size": 20.7}, "ωB97M(2) against ωB97M-V": {"on_each_member's_sign": {"agree": 4, "disagree": 0}, "on_each_pair's_order": {"agree": 5, "disagree": 0, "too_close_to_tell": 1}, "mean_difference": 0.725, "mean_absolute_difference_as_percent_of_the_mean_size": 2.4, "mean_absolute_difference_in_changes_between_members_as_percent_of_their_mean_size": 17.2}, "CCSD(T) against ωB97M-V": {"on_each_member's_sign": {"agree": 3, "disagree": 0}, "on_each_pair's_order": {"agree": 3, "disagree": 0}, "mean_difference": 1.27, "mean_absolute_difference_as_percent_of_the_mean_size": 1.6, "mean_absolute_difference_in_changes_between_members_as_percent_of_their_mean_size": 7.6}}}, {"quantity": "the saddle point's enthalpy over the separate reactants at 298 K, in kJ/mol", "methods_and_checks": ["Single points, in Gaussian bases, on PBE0-D3(BJ) structures, with shared vibrational and spin–orbit terms. CCSD(T) is in a triple-zeta basis, with MP2's correction to quadruple zeta. A member may never have been made. The check that follows covers only the members that are marked as within it. A check on 9 measured activation energies (of β-hydride elimination from alkyls of B, Al and Ga, and of the decay of SiH4, Si2H6 and GeH4) missed its marks, as only 5 gave a saddle in PBE0. With ωB97M-V added for such saddles, 9 of the same cases give one, and ωB97M-V is off by a mean of 10 kJ/mol (6.3%), and most on Si2H6, whose saddle lies under its products. Its changes between like molecules are 83% off, and too few are clear for a verdict."], "members": [{"member": "GeH3(NEt2) (Z = H)", "ωB97M-V": 310.4, "PBE0-D3(BJ)": 299.9, "r²SCAN-D4": 290.0, "ωB97M(2)": 316.7, "CCSD(T)": 316.8}, {"member": "GeMe3(NEt2) (Z = Me)", "ωB97M-V": 311.1, "PBE0-D3(BJ)": 302.7, "r²SCAN-D4": 291.1, "ωB97M(2)": 315.7, "CCSD(T)": 316.3}, {"member": "GeCl3(NEt2) (Z = Cl)", "ωB97M-V": 273.0, "PBE0-D3(BJ)": 262.0, "r²SCAN-D4": 249.9, "ωB97M(2)": 278.8, "CCSD(T)": 280.4}, {"member": "Ge(NEt2)4 (Z = NEt2, diethylamido)", "ωB97M-V": 292.8, "PBE0-D3(BJ)": 280.1, "r²SCAN-D4": 265.2, "ωB97M(2)": 291.3}], "agreement": {"margin": 4.0, "all methods": {"on_each_member's_sign": {"agree": 4, "disagree": 0}, "on_each_pair's_order": {"agree": 5, "disagree": 0, "too_close_to_tell": 1}}, "PBE0-D3(BJ) against ωB97M-V": {"on_each_member's_sign": {"agree": 4, "disagree": 0}, "on_each_pair's_order": {"agree": 5, "disagree": 0, "too_close_to_tell": 1}, "mean_difference": -10.7, "mean_absolute_difference_as_percent_of_the_mean_size": 3.6, "mean_absolute_difference_in_changes_between_members_as_percent_of_their_mean_size": 10.2}, "r²SCAN-D4 against ωB97M-V": {"on_each_member's_sign": {"agree": 4, "disagree": 0}, "on_each_pair's_order": {"agree": 5, "disagree": 0, "too_close_to_tell": 1}, "mean_difference": -22.8, "mean_absolute_difference_as_percent_of_the_mean_size": 7.7, "mean_absolute_difference_in_changes_between_members_as_percent_of_their_mean_size": 19.3}, "ωB97M(2) against ωB97M-V": {"on_each_member's_sign": {"agree": 4, "disagree": 0}, "on_each_pair's_order": {"agree": 5, "disagree": 0, "too_close_to_tell": 1}, "mean_difference": 3.8, "mean_absolute_difference_as_percent_of_the_mean_size": 1.5, "mean_absolute_difference_in_changes_between_members_as_percent_of_their_mean_size": 18.7}, "CCSD(T) against ωB97M-V": {"on_each_member's_sign": {"agree": 3, "disagree": 0}, "on_each_pair's_order": {"agree": 2, "disagree": 0, "too_close_to_tell": 1}, "mean_difference": 6.33, "mean_absolute_difference_as_percent_of_the_mean_size": 2.1, "mean_absolute_difference_in_changes_between_members_as_percent_of_their_mean_size": 5.8}}}]}